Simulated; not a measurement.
{"formula": "Y2Ti4Zn3N3", "space_group": "C2/c", "property": "electric field gradients and quadrupole couplings", "method": {"name": "r²SCAN", "program": "dft", "known_error": "In our tests on 74 crystals, 83 quadrupole couplings of various elements lay typically 10% from the measured ones, and within 25% four times in five, though small ones can be far off."}, "notes": ["The gradients are for atoms at rest. Vzz is the tensor's principal value of largest size. A coupling is the size of eQVzz/h, for the isotope's tabulated quadrupole moment Q (Stone, IAEA, INDC(NDS)-0833, 2021). A site's number counts its element's sites in the structure's order."], "structure": {"cell": {"a": 9.354, "b": 5.415, "c": 13.98, "beta": 102.95}, "sites": [["Y", "8f", 0.0428, 0.0816, 0.8841], ["Ti", "8f", 0.1086, 0.4081, 0.0773], ["Ti", "8f", 0.2286, 0.4199, 0.4227], ["Zn", "4e", 0, 0.4263, 0.25], ["Zn", "8f", 0.2448, 0.1608, 0.2506], ["N", "4c", 0.25, 0.25, 0], ["N", "8f", 0.0863, 0.2588, 0.5001]], "relaxed_in": "r²SCAN", "starting_structure": "a calculated one from the Open Quantum Materials Database"}, "values": {"sites": {"Y": {"Vzz_1e21_V_per_m2": 5.35, "asymmetry": 0.2}, "Ti1": {"Vzz_1e21_V_per_m2": 1.06, "asymmetry": 0.54, "isotope": "49Ti", "quadrupole_coupling_size_MHz": 6.33, "highest_NQR_line_MHz": 1.32}, "Ti2": {"Vzz_1e21_V_per_m2": 1.0, "asymmetry": 0.69, "isotope": "49Ti", "quadrupole_coupling_size_MHz": 5.98, "highest_NQR_line_MHz": 1.22}, "Zn1": {"Vzz_1e21_V_per_m2": -6.12, "asymmetry": 0.12, "isotope": "67Zn", "quadrupole_coupling_size_MHz": 18.1, "highest_NQR_line_MHz": 5.4}, "Zn2": {"Vzz_1e21_V_per_m2": -6.06, "asymmetry": 0.16, "isotope": "67Zn", "quadrupole_coupling_size_MHz": 17.9, "highest_NQR_line_MHz": 5.33}, "N1": {"Vzz_1e21_V_per_m2": 0.71, "asymmetry": 0.19, "Vzz_axis": "at 86° to its shortest bond (to Ti)", "isotope": "14N", "quadrupole_coupling_size_MHz": 0.351, "highest_NQR_line_MHz": 0.279}, "N2": {"Vzz_1e21_V_per_m2": -0.67, "asymmetry": 0.11, "Vzz_axis": "towards a neighbouring Ti", "isotope": "14N", "quadrupole_coupling_size_MHz": 0.329, "highest_NQR_line_MHz": 0.256}}}, "ground_state": {"method": "r²SCAN", "program": "dft", "energy_above_hull_meV_per_atom": 15, "magnetic_order": "none"}, "notes_on_the_results": {"notes": ["By Löwdin's projections, N1's p orbital along the axis of Vzz holds 1.41 electrons, and the two across it 1.42 each on average; N2's p orbital along the axis of Vzz holds 1.42 electrons, and the two across it 1.41 each on average. These counts move charge from anions to cations, so they compare only between sites with like neighbours, and to about 0.03 electron. In our tests an imbalance of under 0.2 electron followed the gradient poorly.", "At Y, Ti1, Ti2, Zn1 and Zn2, a coarser mesh of k-points may change the gradient by up to a quarter, or by 0.04 × 10²¹ V/m² where it is small."]}, "run_times": {"this_property": ["r²SCAN single point with electric field gradients, 2 runs (24 atoms): 28 s (300 k-points) and 75 s (576 k-points) on 16 vCPUs.", "r²SCAN single point (24 atoms, 300 k-points): 38 s on 16 vCPUs (AMD EPYC).", "Together these used 38 vCPU-minutes."]}}